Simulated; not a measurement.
{"formula": "Li4NCl", "space_group": "R-3m", "property": "band gap under pressure", "method": {"name": "r²SCAN, from cells of slightly less and more volume with the shape and atoms relaxed, at 0 K", "program": "dft", "known_error": "In our tests of r²SCAN on nine mostly stiff crystals without moments, the gap's dE/d ln V was on average 1.0 eV from the measured one and its dE/dP 7 meV per GPa, though a soft crystal's error per GPa can be many times that."}, "notes": ["The remaining notes are on the crystal's structure and ground state.", "The gap in r²SCAN is typically 20 to 30% too narrow, by our tests."], "structure": {"cell": {"a": 3.625, "c": 19.713}, "sites": [["Li", "6c", 0, 0, 0.0966], ["Li", "6c", 0, 0, 0.3443], ["N", "3a", 0, 0, 0], ["Cl", "3b", 0, 0, 0.5]], "relaxed_in": "r²SCAN", "starting_structure": "a calculated one from the Materials Project"}, "values": {"gap_slope_with_pressure_meV_per_GPa": -29.3, "gap_slope_with_log_volume_eV": 1.23, "least_direct_gap_slope_with_log_volume_eV": -3.62, "hydrostatic_bulk_modulus_GPa": 42.1}, "ground_state": {"method": "r²SCAN", "program": "dft", "energy_above_hull_meV_per_atom": 0, "band_gap_eV": 2.27, "magnetic_order": "none"}, "notes_on_the_results": {"notes": ["With 2% less and more volume (steps of 0.02 in ln V), and the shape and atoms relaxed, the pressure changes by +0.87 and −0.81 GPa, which is a bulk modulus of 42.1 GPa. Each 1% of volume changes a by 0.29% and c by 0.43%.", "The r²SCAN gap changes by −25 meV when squeezed and by +24 meV when stretched, so dE/d ln V is 1.23 eV and dE/dP is −29.3 meV per GPa.", "The least direct gap changes by +74 meV when squeezed and by −71 meV when stretched, so its dE/d ln V is −3.62 eV and its dE/dP is 86.0 meV per GPa."]}, "run_times": {"this_property": ["r²SCAN relaxation in a fixed cell, 5 runs (6 atoms, 500 k-points): from 6 s (1 step) to 10 s (3 steps) on 4 vCPUs (AMD EPYC), summing to 38 s.", "r²SCAN single point with band energies, 3 runs (6 atoms, 196 k-points, bands at 35 k-points): 5 to 6 s each on 4 vCPUs (AMD EPYC), summing to 17 s.", "Together these used 3.7 vCPU-minutes."]}}